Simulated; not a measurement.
{"formula": "Y3Mg3CuAgAl", "space_group": "P-6", "property": "Bader charges", "method": {"name": "r²SCAN, with Bader's analysis of the density", "program": "our DFT code", "known_error": "In our tests on over 100 crystals, our DFT code's and VASP's mean charges of an element differed by 0.01 e in the median, and by about 0.3 e at most, in perchlorates, where our DFT code's match a calculation with all the electrons."}, "notes": ["A Bader charge is not an oxidation state: in a salt it's usually smaller, and in an alloy it also counts how the atoms share the space.", "Our own script averages the atoms' charges, and gives any maximum of the density on a bond between two like atoms of a non-metal or metalloid to those atoms.", "Electrons between the atoms, as in an electride, count as an atom's unless the density has a maximum there."], "structure": {"cell": {"a": 7.549, "c": 4.173}, "sites": [["Y", "3j", 0.002, 0.408, 0], ["Mg", "3k", 0.2394, 0.2373, 0.5], ["Cu", "1a", 0, 0, 0], ["Ag", "1d", "1/3", "2/3", 0.5], ["Al", "1f", "2/3", "1/3", 0.5]], "relaxed_in": "r²SCAN", "starting_structure": "a calculated one from the Open Quantum Materials Database"}, "values": {"mean_charges_e": {"Y": 1.5, "Mg": 1.25, "Cu": -3.09, "Ag": -2.5, "Al": -2.66}, "mean_basin_volumes_Å3": {"Y": 18.6, "Mg": 9.3, "Cu": 41.3, "Ag": 39.3, "Al": 41.6}}, "ground_state": {"method": "r²SCAN", "program": "our DFT code", "energy_above_hull_meV_per_atom": 18, "magnetic_order": "none"}, "run_times": {"this_property": ["Our DFT code, r²SCAN single point with Bader charges (9 atoms, 588 k-points): 31 s on 4 vCPUs (AMD EPYC)."]}}